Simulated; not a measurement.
{"material": "amorphous SiO₂/largely crystalline HfO₂ with an oxide layer of 75% Yb and 25% Ta", "family": "dipole layers between amorphous silica and largely crystalline hafnia", "design": {"dopant": "Yb", "codopant": "Ta", "share": 25}, "added_cations_1e14_per_cm2": {"Ta": 1.81, "Yb": 5.44}, "method": "Learned potentials made this structure. NEP89 quenched the two films, and PET-MAD relaxed them, and then, with every mass set to 25 u, melted the middle of the stack at 5000 K, held it at 3200 K for 4.5 ps, cooled it to 1400 K in 9 ps and then to 100 K, and relaxed it. r²SCAN in VASP at 420 eV (PAW, Γ point, dipole correction) then relaxed it for up to 12 steps, towards 0.12 eV/Å. Atoms tagged 0 stayed where the potentials put them, and those tagged 2 moved as one body. A threshold shift is the vacuum step of a blank, which is the same stack with a layer of HfO₂, less this stack's. The learned potential is poor for open 4f shells, so it melted Lu in place of Yb, and only the DFT relaxation tells the two apart. There Yb is trivalent, with its 4f electrons held in the core, so their levels are left out of the gap. Our DFT code has no PAW file of Eu, Gd or Yb with 4f in the core, so VASP calculated these cells. The undoped ones are our DFT code's.", "check_against_measurements": "This method missed its check: for six elements, differences between mean shifts were 0.32 V off, where 0.25 was allowed and predicting no change gives 0.44. That supports a large change's direction, and not its size. The other quantities are unchecked. No measured shift was compared for Yb.", "limits": "There is no silicon channel, gate metal or fixed charge, and the layer was put at the interface by hand. The potentials have no explicit long-range electrostatics. PET-MAD's energies favour large dipoles more than r²SCAN's do, so it probably exaggerates differences between layers. The slab's free faces can set its gap. The melt's height is fixed by an assumed volume for each oxide, which the added thickness mostly repeats.", "note": "This is one small glass. Its step scatters from glass to glass by 0.6 to 1.2 V, depending on the layer, so only the mean of many is a prediction. A state's shares are of its weight inside VASP's PAW spheres, and another division would give other shares.", "zero_of_the_shifts": "The blank only adds HfO₂ to HfO₂, which should shift nothing, yet its vacuum step lies 0.26 ± 0.05 V from that of the stack with no layer, for an unknown cause. So the zero of these shifts is unsure by about that much, and those from the blank were mostly more negative than the measured ones.", "threshold_shift_of_all_cells_V": {"mean": 0.003, "standard_error": 0.075, "cells": 128, "mean_from_the_stack_with_no_layer": 0.268}, "r2SCAN": {"vacuum_step_hafnia_less_silica_eV": -1.431, "slab_gap_eV": 3.808, "highest_filled_state_shares": {"Si": 0.0, "O": 0.89, "Hf": 0.07, "Yb": 0.03, "Ta": 0.0}, "lowest_empty_state_shares": {"Si": 0.0, "O": 0.12, "Hf": 0.16, "Yb": 0.04, "Ta": 0.68}, "threshold_shift_V": 0.469, "largest_force_left_eV_per_angstrom": 0.148, "dopants": {"Ta": {"effective_coordination_number": 5.26, "oxygen_bond_angstrom": 1.966, "share_of_its_oxygens_on_Si": 0.1, "share_of_its_oxygens_on_Hf": 0.5}, "Yb": {"effective_coordination_number": 5.24, "oxygen_bond_angstrom": 2.18, "share_of_its_oxygens_on_Si": 0.38, "share_of_its_oxygens_on_Hf": 0.54}}, "Si_O_Si_bridges": 42, "oxygens_on_one_Si": 12, "O_O_bonds": 0}, "structure_from_the_learned_potentials": {"cell_angstrom": [10.5, 10.5, 29.0], "elements": "Si O Si O O Si Si O Si O O O O Si O Si O O O O Si O Si O O Si Si Si O O O O Si O O Si O O O Si O O O Si O Si O O O O O O O Si Si O O O O O O O Si Si Si O Si O O Si O O Hf Hf Hf Hf Hf O O O Hf Hf O Hf Hf O O O O O O Hf O O O O O O Hf Hf O Hf O O O O O O Hf O O O Hf O Hf O Hf Hf O O O O O Hf O Hf O O O O O Hf Hf O Hf Hf O O O O O O O O O O O O Yb Yb O O Yb O O Yb O O Ta O Ta Yb O O Yb O", "tags": "1111001010010000000001011110000101010010101000101011001100011111111100112221222221112211211212121111121211121212221211212212121212211221211121221111111111111111111111", "positions_angstrom": [[7.14, 4.775, 9.017], [2.237, 3.232, 11.161], [9.352, 9.579, 16.282], [9.314, 4.472, 19.989], [0.617, 8.298, 5.654], [5.634, 7.336, 8.335], [5.56, 4.186, 11.474], [6.863, 6.361, 8.785], [9.833, 9.12, 11.731], [8.092, 10.269, 7.731], [0.619, 5.64, 5.79], [4.788, 7.882, 9.597], [3.835, 1.949, 5.164], [0.667, 4.243, 6.62], [4.625, 6.351, 7.509], [8.202, 0.136, 6.136], [4.425, 3.103, 7.406], [7.179, 9.641, 5.324], [0.771, 4.534, 8.219], [8.822, 2.155, 8.365], [4.677, 1.736, 8.244], [5.834, 4.245, 9.853], [8.435, 2.931, 6.998], [2.368, 8.98, 9.727], [9.34, 2.804, 11.966], [3.265, 6.179, 12.578], [3.478, 2.225, 11.131], [1.352, 7.004, 6.25], [7.817, 1.752, 6.013], [5.42, 7.312, 5.163], [9.778, 3.491, 6.298], [10.286, 9.11, 10.169], [3.579, 0.453, 5.807], [4.484, 5.347, 11.902], [2.006, 3.444, 6.188], [3.264, 7.687, 10.084], [9.753, 10.49, 5.656], [1.272, 7.04, 7.884], [3.332, 7.692, 11.773], [5.799, 8.831, 5.729], [2.912, 0.936, 11.999], [2.869, 7.014, 5.702], [0.258, 2.381, 14.595], [7.788, 0.97, 8.779], [6.238, 1.427, 8.568], [0.658, 9.84, 6.152], [8.398, 4.507, 10.018], [2.009, 0.063, 5.597], [0.23, 6.159, 10.24], [0.725, 9.852, 7.761], [7.813, 0.51, 10.317], [5.668, 9.872, 11.774], [3.978, 0.544, 7.385], [3.627, 3.347, 6.01], [0.241, 6.248, 11.867], [1.026, 0.864, 9.816], [5.976, 8.555, 7.322], [4.214, 4.76, 5.411], [7.401, 4.099, 7.521], [0.011, 7.774, 12.382], [9.483, 5.354, 12.333], [3.908, 1.77, 9.643], [8.566, 4.178, 11.635], [1.237, 5.892, 9.024], [7.204, 10.362, 11.723], [4.841, 2.792, 11.84], [0.989, 9.856, 9.349], [1.698, 5.758, 12.432], [4.566, 9.791, 5.246], [4.319, 6.324, 5.906], [9.126, 7.965, 16.177], [2.711, 6.205, 9.699], [6.872, 4.465, 22.305], [9.46, 2.712, 23.404], [4.209, 9.714, 23.397], [4.556, 6.112, 15.832], [9.462, 9.711, 23.401], [8.313, 0.965, 23.829], [5.463, 6.213, 21.821], [2.741, 6.214, 22.016], [1.626, 4.465, 22.308], [7.858, 4.442, 18.572], [8.941, 2.824, 18.065], [5.077, 2.568, 19.772], [9.459, 6.21, 23.403], [5.503, 4.467, 23.78], [9.157, 6.095, 17.979], [1.37, 4.439, 20.157], [0.253, 7.967, 23.77], [9.333, 7.971, 19.753], [5.707, 7.613, 15.815], [1.626, 7.965, 22.3], [6.493, 9.559, 18.044], [8.311, 4.465, 23.832], [5.5, 1.256, 15.831], [0.252, 4.46, 23.778], [3.733, 9.519, 17.343], [6.701, 7.932, 20.133], [5.251, 6.211, 19.705], [4.849, 2.892, 16.506], [6.623, 4.458, 20.173], [6.875, 7.96, 22.302], [6.307, 2.881, 18.076], [2.739, 2.717, 22.02], [9.16, 9.731, 17.924], [4.105, 0.821, 19.816], [3.864, 6.054, 17.857], [0.214, 2.707, 21.822], [10.438, 2.637, 19.66], [7.993, 6.211, 22.01], [4.196, 7.978, 19.759], [5.46, 2.723, 21.821], [6.876, 0.965, 22.302], [2.738, 9.715, 22.009], [0.114, 9.857, 19.664], [5.502, 0.966, 23.769], [7.84, 7.892, 18.423], [5.223, 9.758, 19.724], [8.313, 7.957, 23.829], [2.236, 1.352, 16.148], [7.988, 2.716, 22.015], [3.062, 7.968, 23.827], [1.314, 9.704, 18.053], [4.209, 2.716, 23.406], [1.318, 7.939, 20.168], [1.623, 0.964, 22.302], [3.446, 9.708, 14.74], [3.062, 0.963, 23.828], [1.221, 6.114, 18.18], [0.211, 9.716, 21.816], [5.503, 7.965, 23.773], [0.16, 6.605, 16.476], [2.638, 4.46, 18.557], [3.062, 4.468, 23.837], [4.211, 6.215, 23.406], [10.427, 6.217, 19.786], [5.462, 9.71, 21.814], [0.397, 4.872, 15.656], [7.427, 0.882, 12.931], [1.024, 3.162, 17.877], [0.218, 6.21, 21.823], [4.079, 4.533, 19.986], [0.253, 0.96, 23.776], [7.985, 9.712, 22.02], [6.6, 0.991, 20.084], [9.298, 0.942, 19.765], [5.682, 4.525, 15.775], [1.235, 1.042, 20.178], [5.421, 9.677, 16.039], [3.844, 9.725, 12.62], [2.992, 3.982, 15.993], [3.603, 6.401, 14.119], [0.721, 1.852, 11.546], [0.232, 10.063, 15.58], [10.356, 10.469, 12.521], [7.783, 1.024, 18.237], [1.709, 7.838, 16.235], [7.016, 4.298, 12.203], [1.256, 3.146, 15.952], [8.203, 0.053, 15.703], [2.164, 9.982, 16.189], [2.568, 7.931, 18.399], [8.223, 9.056, 11.909], [3.74, 2.816, 18.202], [9.163, 1.06, 13.954], [6.647, 6.192, 18.219]]}, "structure_after_r2SCAN": {"cell_angstrom": [10.5, 10.5, 29.0], "elements": "Si O Si O O Si Si O Si O O O O Si O Si O O O O Si O Si O O Si Si Si O O O O Si O O Si O O O Si O O O Si O Si O O O O O O O Si Si O O O O O O O Si Si Si O Si O O Si O O Hf Hf Hf Hf Hf O O O Hf Hf O Hf Hf O O O O O O Hf O O O O O O Hf Hf O Hf O O O O O O Hf O O O Hf O Hf O Hf Hf O O O O O Hf O Hf O O O O O Hf Hf O Hf Hf O O O O O O O O O O O O Yb Yb O O Yb O O Yb O O Ta O Ta Yb O O Yb O", "tags": "1111001010010000000001011110000101010010101000101011001100011111111100112221222221112211211212121111121211121212221211212212121212211221211121221111111111111111111111", "positions_angstrom": [[7.147, 4.781, 9.002], [2.217, 3.343, 11.061], [9.634, 9.609, 15.904], [9.547, 4.474, 19.495], [0.617, 8.298, 5.654], [5.634, 7.336, 8.335], [5.554, 4.245, 11.44], [6.863, 6.361, 8.785], [9.78, 9.108, 11.655], [8.092, 10.269, 7.731], [0.619, 5.64, 5.79], [4.777, 7.88, 9.58], [3.835, 1.949, 5.164], [0.667, 4.243, 6.62], [4.625, 6.351, 7.509], [8.202, 0.136, 6.136], [4.425, 3.103, 7.406], [7.179, 9.641, 5.324], [0.771, 4.534, 8.219], [8.822, 2.155, 8.365], [4.677, 1.736, 8.244], [5.847, 4.23, 9.83], [8.435, 2.931, 6.998], [2.391, 9.013, 9.741], [9.206, 2.806, 11.988], [3.299, 6.23, 12.554], [3.456, 2.334, 11.092], [1.352, 7.004, 6.25], [7.817, 1.752, 6.013], [5.42, 7.312, 5.163], [9.778, 3.491, 6.298], [10.297, 9.076, 10.116], [3.579, 0.453, 5.807], [4.485, 5.412, 11.814], [2.006, 3.444, 6.188], [3.253, 7.672, 10.036], [9.753, 10.49, 5.656], [1.272, 7.04, 7.884], [3.307, 7.695, 11.716], [5.799, 8.831, 5.729], [2.864, 1.09, 11.994], [2.869, 7.014, 5.702], [0.582, 2.354, 14.045], [7.788, 0.97, 8.779], [6.238, 1.427, 8.568], [0.658, 9.84, 6.152], [8.406, 4.534, 10.01], [2.009, 0.063, 5.597], [0.259, 6.161, 10.248], [0.725, 9.852, 7.761], [7.852, 0.528, 10.315], [5.629, 9.829, 11.475], [3.978, 0.544, 7.385], [3.627, 3.347, 6.01], [0.265, 6.276, 11.866], [1.036, 0.859, 9.882], [5.976, 8.555, 7.322], [4.214, 4.76, 5.411], [7.401, 4.099, 7.521], [0.005, 7.805, 12.361], [9.517, 5.352, 12.324], [3.924, 1.793, 9.652], [8.541, 4.234, 11.623], [1.242, 5.883, 9.015], [7.168, 10.249, 11.604], [4.807, 2.875, 11.851], [0.99, 9.876, 9.346], [1.719, 5.82, 12.48], [4.566, 9.791, 5.246], [4.319, 6.324, 5.906], [9.39, 8.014, 15.686], [2.722, 6.188, 9.664], [7.089, 4.476, 21.822], [9.677, 2.723, 22.921], [4.426, 9.725, 22.913], [5.031, 6.159, 15.54], [9.679, 9.722, 22.918], [8.53, 0.976, 23.346], [5.68, 6.224, 21.338], [2.959, 6.225, 21.533], [1.843, 4.476, 21.825], [8.085, 4.452, 18.097], [9.167, 2.851, 17.56], [5.308, 2.569, 19.304], [9.676, 6.222, 22.92], [5.72, 4.478, 23.297], [9.377, 6.119, 17.503], [1.603, 4.436, 19.683], [0.47, 7.978, 23.287], [9.545, 7.932, 19.317], [6.171, 7.653, 15.375], [1.843, 7.976, 21.817], [6.751, 9.55, 17.604], [8.529, 4.476, 23.349], [5.895, 1.269, 15.534], [0.47, 4.471, 23.294], [4.04, 9.472, 16.94], [6.932, 7.924, 19.666], [5.487, 6.213, 19.252], [5.101, 2.893, 16.057], [6.865, 4.497, 19.708], [7.092, 7.971, 21.818], [6.544, 2.911, 17.652], [2.956, 2.728, 21.537], [9.445, 9.668, 17.548], [4.343, 0.833, 19.329], [4.117, 6.07, 17.415], [0.432, 2.718, 21.339], [10.668, 2.654, 19.171], [8.21, 6.222, 21.527], [4.436, 7.972, 19.322], [5.677, 2.734, 21.337], [7.093, 0.976, 21.819], [2.956, 9.726, 21.525], [0.343, 9.885, 19.219], [5.719, 0.977, 23.286], [8.07, 7.894, 17.974], [5.446, 9.759, 19.239], [8.53, 7.968, 23.346], [2.556, 1.37, 15.714], [8.205, 2.727, 21.532], [3.28, 7.979, 23.344], [1.632, 9.761, 17.692], [4.427, 2.727, 22.923], [1.533, 7.932, 19.706], [1.84, 0.975, 21.819], [3.72, 9.692, 14.388], [3.279, 0.974, 23.344], [1.455, 6.121, 17.72], [0.428, 9.727, 21.333], [5.72, 7.976, 23.29], [0.381, 6.61, 16.027], [2.871, 4.469, 18.099], [3.279, 4.479, 23.354], [4.428, 6.226, 22.923], [10.65, 6.222, 19.316], [5.679, 9.721, 21.33], [0.667, 4.867, 15.238], [7.309, 0.64, 12.925], [1.282, 3.16, 17.399], [0.435, 6.221, 21.34], [4.304, 4.552, 19.52], [0.47, 0.971, 23.293], [8.202, 9.723, 21.536], [6.819, 0.993, 19.615], [9.534, 0.976, 19.254], [6.022, 4.495, 15.38], [1.448, 1.068, 19.719], [5.695, 9.686, 15.573], [3.799, 9.79, 12.29], [3.267, 3.952, 15.504], [3.773, 6.456, 14.058], [0.744, 1.942, 11.593], [0.506, 10.16, 15.264], [10.196, 10.504, 12.412], [7.998, 1.034, 17.736], [1.864, 7.911, 15.845], [6.998, 4.385, 12.188], [1.546, 3.135, 15.461], [8.47, 0.168, 15.493], [2.417, 9.998, 15.833], [2.806, 7.922, 17.972], [8.17, 8.933, 11.738], [3.992, 2.85, 17.737], [9.063, 1.285, 13.706], [6.849, 6.196, 17.729]]}, "run_times": ["melt and quench of 2 cells with the learned potential PET-MAD, 64 runs (166 atoms): 2,061 to 5,567 s each on 4 vCPUs (AMD EPYC, Intel Xeon).", "r²SCAN relaxation in VASP, 128 runs (166 atoms): 935 to 7,889 s each on 16 vCPUs (AMD EPYC, Intel Xeon).", "HSE06 single point in VASP, 4 runs (166 atoms): 1,552 to 1,945 s each on 16 vCPUs (AMD EPYC)."]}